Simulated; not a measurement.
{"formula": "Al2SiTe", "space_group": "I-42d", "property": "point defect", "of": {"defect": "B on Si's site"}, "method": {"name": "r²SCAN+rVV10 supercell at one k-point, searched from several starting structures in PBEsol, corrected for its size, and set against HSE06's band edges", "program": "VASP 6.6.1, with our DFT code for the band edges and the permittivity, and pydefect 0.10.1 for the correction", "known_error": "Twenty-four acceptors' levels were 0.26 eV from measured ones on average, and mostly too deep; formation energies were 0.5 eV off for Schottky and Frenkel pairs, nearly all in halides, and a like calculation of neutral oxygen vacancies was 0.8 eV off."}, "notes": ["Charges from +1 to −1 were calculated, in a supercell of 48 atoms whose images lie 11.1 Å apart. There, at one mean-value k-point, away from Γ, VASP relaxed seven defect structures with PBEsol, and then, with r²SCAN+rVV10, the best at each charge that the defect held. A relaxation stops, often at its first step in the second functional, once it is predicted to gain under 4 meV more in the first or 8 meV in the second, and that gain is counted. One that runs out of steps may have up to 50 meV left. The size correction (after Kumagai and Oba) uses a static permittivity of 11.5 to 12.1 by axis.", "Only the nearest neighbours are listed, so longer bonds may be left out.", "The remaining notes are on the crystal's structure and ground state.", "The gap in r²SCAN+rVV10 is typically 20 to 30% too narrow, by our tests.", "With spin–orbit coupling a gap in r²SCAN+rVV10 is usually too narrow, so it needn't be nearer the real one than the gap without."], "caution": "Some of these results are doubtful; see the notes after them.", "structure": {"cell": {"a": 5.941, "c": 11.883}, "sites": [["Al", "8d", 0.2047, 0.25, 0.125], ["Si", "4a", 0, 0, 0], ["Te", "4b", 0, 0, 0.5]], "relaxed_in": "r²SCAN+rVV10", "starting_structure": "a calculated one from the Alexandria database"}, "values": {"host_band_gap_eV": 1.58, "stable_charges": [0, -1], "transition_levels": [{"charges": "0/-1", "above_valence_band_eV": 0.04, "below_conduction_band_eV": 1.54, "kind": "shallow acceptor"}], "formation_energy_with_fermi_level_at_valence_band_top_eV": {"0": 1.56, "-1": 1.61}, "formation_energy_with_fermi_level_in_mid_gap_eV": 0.82, "growth_for_these_energies": {"favours_the_defect": "most", "chemical_potentials_from_elements_at_0_K_eV": {"B": -0.1, "Si": 0.0}, "in_equilibrium_with": ["the phases into which the crystal would decompose, in its place", "elemental Al", "elemental Si", "solid Al₂₃B₅₀ from the Materials Project"]}}, "ground_state": {"method": "r²SCAN+rVV10", "program": "our DFT code", "energy_above_hull_meV_per_atom": 41, "magnetic_order": "none"}, "notes_on_the_results": {"notes": ["Aligned by the mean electrostatic potential, HSE06's valence-band top lies 0.24 eV below r²SCAN+rVV10's, and its conduction-band bottom 0.11 eV above r²SCAN+rVV10's, whose gap is 1.22 eV with the supercell's settings. These values leave out spin–orbit coupling, which narrows the ground state's gap by 0.12 eV. Unless it is said below, a deep level stays put while those edges move, so its depth changes by that edge's shift.", "The level (0/−1) is shallow: no deeper state of its hole was found by a search that began in PBEsol, and a hydrogen-like model with a calculated band mass of 0.46 free-electron masses binds it by roughly 0.044 eV.", "At a charge of −1, it has 4 Al at 2.09 Å, where Si had 4 Al at 2.43 Å.", "These energies put the crystal 41 meV per atom above its competing phases of other formulas, so it is taken as level with them, which narrows the chemical potentials' range or fixes them."]}, "run_times": {"this_property": ["Our DFT code, r²SCAN single point, 2 runs (8 atoms): 4 s (75 k-points) and 9 s (200 k-points) on 4 vCPUs.", "Our DFT code, r²SCAN single point with band energies, 3 runs (8 atoms, 75 k-points): from 5 s (bands at 6 k-points) to 8 s (bands at 22 k-points) on 4 vCPUs, summing to 20 s.", "Our DFT code, HSE06 single point with band energies (8 atoms, 75 k-points, bands at 3 k-points): 58 s on 16 vCPUs (AMD EPYC).", "Our DFT code, r²SCAN single point with band energies (8 atoms, 5×5×5 k-mesh, bands at 4 k-points): 7 s on 4 vCPUs (AMD EPYC).", "Our DFT code, r²SCAN DFPT Γ-point phonons, permittivity and Born charges with their ground state (8 atoms, 147 k-points, 8×8×8 k-mesh for the density and further k-points of its own for the field's response): 28 s on 16 vCPUs (AMD EPYC).", "pydefect, finite-size charge corrections, 6 runs: 2 s each on 4 vCPUs (Intel Xeon), summing to 12 s.", "Its runs, timed or not, include those on the perfect crystal, and any on an element, but not those behind its hull of competing phases."]}}